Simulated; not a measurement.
{"formula": "CoAs3", "space_group": "Im-3", "property": "each d shell's own U and V, and the gap and moments with them", "method": {"name": "linear response for U and V in r²SCAN, starting from the crystal as relaxed in r²SCAN", "program": "dft", "settings": {"element": "Co"}, "run_in": "r²SCAN+U+V", "as_run": ["The DFT code calculated U and V by linear response in r²SCAN, without spin and with no atom moved, and repeated that until they were self-consistent."], "by_quantity": ["band gap: r²SCAN with its own U and V"], "in_general": "U, the repulsion within a d shell, and V, that with the ligands' p shells, come from their occupations' response to shifted levels, self-consistently in r²SCAN, on the ground state's structure and magnetic order. A U belongs to its functional and orbitals, here the 2+ ions'. Gaps missed measured ones by 0.4 eV on average in chlorides, bromides and chalcogenides, and 1 in oxides. MnF₂'s is over 3 eV too narrow. The DFT code calculates the states, their responses and each U and V. Our own scripts take means, gaps and orbitals' shares from its outputs, and the middle of any V that it gives only as a range.", "caveats": ["U and V are calculated, but the orbitals on which they act were chosen here partly for giving gaps nearer to some measured ones, perhaps including this crystal's."]}, "notes": ["The DFT code calculated U and V by linear response in r²SCAN, without spin and with no atom moved, and repeated that until they were self-consistent."], "structure": {"cell": {"a": 8.201}, "sites": [["Co", "8c", 0.25, 0.25, 0.25], ["As", "24g", 0, 0.1507, 0.3418]], "relaxed_in": "r²SCAN", "starting_structure": "a measured one from the Crystallography Open Database"}, "values": {"mean_U_by_linear_response_in_r²SCAN_in_eV": 8.25, "mean_V_to_the_ligands_by_linear_response_in_r²SCAN_in_eV": 0.56, "band_gap_by_r²SCAN+U+V_in_eV": 0.14, "band_gap_by_r²SCAN+U_with_its_own_U_and_no_V_in_eV": 0.12, "largest_moment_of_an_atom_by_r²SCAN+U+V_in_μB": 0}, "notes_on_the_results": {"notes": ["U: Co 8.25 eV. V: Co–As 0.56 eV at 2.33 Å.", "Raising the d levels of one Co atom drives electrons out of its shell at 0.434 per eV with the potential held, and at 0.100 once the other electrons have responded. U is roughly the difference of those two rates' reciprocals.", "Occupations of the natural d orbitals, out of 1: Co, 7.81 electrons, 0.95 × 3, 0.52 × 2 of each spin.", "Band gap: U and V give 0.14 eV, the same U alone gives 0.12 eV, and plain r²SCAN gives 0.12 eV.", "Within 0.3 eV of the k-mesh's band edges, the valence band is 92% As p, and the conduction band 54% As p, 27% Co d and 19% other orbitals. Here d is counted on the 2+ ions' orbitals, and the other orbitals are all the rest, such as s bands and the other cations' empty shells."]}, "run_times": {"this_calculation": ["r²SCAN+U+V self-consistent Hubbard parameters by DFPT with ground states and bands (16 atoms, 54 k-points, 2-point q-mesh): 11 min on 16 vCPUs (Intel Xeon)."]}}